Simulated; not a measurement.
{"formula": "YPdSn2", "space_group": "P4/nmm", "property": "orbital make-up of the electronic states", "method": {"name": "r²SCAN, with Löwdin's projections of the states", "program": "our DFT code", "known_error": "In our tests on 61 crystals, our DFT code and VASP agreed within 0.05 eV on a centre and 1 point on a share nine times in ten, but another choice of orbitals often changes a share by 10 to 60% of itself, and typically moves a centre by 0.1 eV, or by 0.3 for an early metal's d and 0.7 for a metal's p."}, "notes": ["Our DFT code projects the states on free atoms' orbitals, made orthogonal by Löwdin's method, and our own script averages over energy, so counts and shares are approximate.", "A shell's centre is the mean energy of the middle 80% of its filled states, over all its element's atoms, and its marks are the means around their 10% and 90% points. Its count includes its share of the bonds, so a formally empty shell has one too.", "Energies are from the Fermi level, and states are counted down to −12 eV, or −17 for Y 4d, Sn 5s and Sn 5p. A shell may have gaps between its marks, so its centre is a mean and needn't be a level. Weight in a distant band can pull a mark far out, and the centre too.", "Densities of states are of both spins, and are converged to about 5%, except beside narrow peaks and in dips. Those at the Fermi level are averaged over about 0.1 eV, so beside a steep edge they take in its tail.", "The rest of the states lies in shells that aren't named, such as most elements' outer s, or in no orbital, as between the atoms. Most metals' empty p shells aren't projected on, so their neighbours' counts and shares take in part of that weight.", "The d shell of Y is wide enough to take in part of the neighbours' states, so its weight in the filled states and at the Fermi level can be too high.", "These states are calculated without spin–orbit coupling, which would split Sn 5p."], "caution": "The crystal's structure or ground state is in some doubt; see the notes after the results.", "values": {"filled_shells": {"Y 4d": {"electrons_per_atom": 2.1, "centre_eV": -2.24, "lower_mark_eV": -6.8, "upper_mark_eV": -0.3}, "Pd 4d": {"electrons_per_atom": 9.3, "centre_eV": -3.27, "lower_mark_eV": -4.5, "upper_mark_eV": -1.7}, "Sn 5s": {"electrons_per_atom": 1.4, "centre_eV": -7.2, "lower_mark_eV": -9.1, "upper_mark_eV": -2.6}, "Sn 5p": {"electrons_per_atom": 2.7, "centre_eV": -2.52, "lower_mark_eV": -6.0, "upper_mark_eV": -0.5}}, "states_at_the_fermi_level_per_eV_per_atom": 0.46, "mean_states_per_eV_per_atom_in_ranges_from_the_fermi_level": {"−1.5 to 0 eV": 0.65, "−0.3 to 0 eV": 0.55, "0 to 0.3 eV": 0.48, "0 to 1.5 eV": 0.44}, "shares_at_the_fermi_level_percent": {"Sn 5p": 43, "Y 4d": 32, "Pd 4d": 15, "Sn 5s": 5, "the rest": 5}, "states_at_the_fermi_level_per_eV_per_atom_of_its_element": {"Y 4d": 0.6, "Pd 4d": 0.28, "Sn 5s": 0.044, "Sn 5p": 0.39}}, "structure": {"origin_choice": 2, "cell": {"a": 4.421, "c": 9.461}, "sites": [["Y", "2c", 0.25, 0.25, 0.2352], ["Pd", "2a", 0.75, 0.25, 0], ["Sn", "2b", 0.75, 0.25, 0.5], ["Sn", "2c", 0.25, 0.25, 0.8315]], "relaxed_in": "r²SCAN", "starting_structure": "a calculated one from the Alexandria database"}, "ground_state": {"method": "r²SCAN", "program": "our DFT code", "energy_above_hull_meV_per_atom": 54, "magnetic_order": "none"}, "notes_on_the_results": {"notes": ["Within 1.5 eV of the Fermi level the density of states, per eV and atom and averaged over about 0.1 eV, is highest (0.82) at −0.60 eV. Within 1.5 eV of the Fermi level it is lowest (0.33) at the upper end of that range.", "The remaining notes are on the crystal's structure and ground state.", "The crystal lies 54 meV per atom above another structure of this formula, one from Alexandria in space group Pnma."]}, "run_times": {"this_property": ["Our DFT code, r²SCAN single point with density of states (8 atoms, 256 k-points, 1,575-point k-mesh for the density of states): 22 s on 16 vCPUs (Intel Xeon)."]}}